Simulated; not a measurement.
{"formula": "Li3(N2H4)(BH4)3", "space_group": "P2_1", "property": "lattice thermal conductivity", "of": {"temperature_K": 300}, "method": {"name": "harmonic phonons by finite displacements in r²SCAN", "program": "Our DFT code for the forces and phonopy 4.13 for the interpolation, with our own scripts for the force constants and sums", "known_error": "In our tests of r²SCAN, 11 of 136 crystals with a measured structure had an imaginary mode, and in 7 crystals whose lowest mode was at 20i to 73i cm⁻¹, VASP's lay within 9 cm⁻¹ of it."}, "notes": ["Wavevectors q are in the reciprocal axes of the conventional cell.", "The remaining notes are on the crystal's structure and ground state.", "The gap in r²SCAN is typically 20 to 30% too narrow, by our tests."], "caution": "Some of these results are doubtful; see the notes after them.", "structure": {"cell": {"a": 7.466, "b": 6.889, "c": 7.644, "beta": 92.42}, "sites": [["Li", "2a", 0.0859, 0, 0.3126], ["Li", "2a", 0.2965, 0.4988, 0.2072], ["Li", "2a", 0.3015, 0.2614, 0.7359], ["B", "2a", 0.1191, 0.3188, 0.4322], ["B", "2a", 0.1425, 0.471, 0.9206], ["B", "2a", 0.3855, 0.8592, 0.2595], ["N", "2a", 0.3001, 0.9724, 0.8049], ["N", "2a", 0.4538, 0.8698, 0.7402], ["H", "2a", 0.0085, 0.9045, 0.0859], ["H", "2a", 0.0299, 0.829, 0.5098], ["H", "2a", 0.1004, 0.2897, 0.2745], ["H", "2a", 0.148, 0.6114, 0.0161], ["H", "2a", 0.1881, 0.5246, 0.7761], ["H", "2a", 0.1863, 0.8953, 0.7751], ["H", "2a", 0.2044, 0.4662, 0.4595], ["H", "2a", 0.1994, 0.1799, 0.4984], ["H", "2a", 0.2434, 0.343, 0.9755], ["H", "2a", 0.2704, 0.7711, 0.3363], ["H", "2a", 0.3241, 1.0073, 0.1942], ["H", "2a", 0.3149, 0.9682, 0.9379], ["H", "2a", 0.4424, 0.7576, 0.1434], ["H", "2a", 0.4392, 0.8718, 0.6072], ["H", "2a", 0.4469, 0.7268, 0.7739], ["H", "2a", 0.5052, 0.9047, 0.365]], "relaxed_in": "r²SCAN", "starting_structure": "a measured one from the Crystallography Open Database"}, "values": {"conductivity_W_per_m_K": null}, "ground_state": {"method": "r²SCAN", "program": "our DFT code", "energy_above_hull_meV_per_atom": 94, "magnetic_order": "none"}, "notes_on_the_results": {"notes": ["No conductivity was calculated, since the Boltzmann equation needs every phonon to be real.", "There are imaginary modes at 8 of the 8 wavevectors that were calculated. The lowest calculated mode is 83i cm⁻¹ at q = (1/2, 0, 0). It has 82% of its kinetic energy on H. H moves furthest. So the crystal would distort at 0 K, unless zero-point motion prevents it. Heat can make such a structure stable, which harmonic phonons can't show.", "The remaining notes are on the crystal's structure and ground state.", "Its volume ends 6% smaller than in the measured structure from which it began, which is beyond the usual error."]}, "run_times": {"this_property": ["Our DFT code, r²SCAN single point, 649 runs: from 5 s (48 atoms, 32 k-points) to 32 s (96 atoms, 16 k-points) on 16 vCPUs, summing to 2.2 h.", "Our DFT code, r²SCAN DFPT permittivity and Born charges with their ground state (48 atoms, 24 k-points, further k-points of its own for the field's response): 15 s on 16 vCPUs (AMD EPYC).", "phonopy, phonon spectrum and thermal properties from given force constants (48 atoms): 19 s on 4 vCPUs (AMD EPYC).", "phonopy, phonon density of states from given force constants (48 atoms): 7 s on 4 vCPUs (AMD EPYC).", "Together these used 36 vCPU-hours."]}}